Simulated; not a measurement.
{"formula": "MgS", "space_group": "R3m", "property": "second-order optical susceptibility", "method": {"name": "r²SCAN perturbation theory to third order, for the electrons at low frequency with the ions held", "program": "The DFT code for the response for the crystal's structure, with our own scripts for the figures over directions", "known_error": "In our tests on 17 crystals with gaps over 1.5 eV in r²SCAN, a main entry was typically 15% from the one measured with infrared light and at worst 3 times it, in NaNO₂, and small entries were far rougher."}, "notes": ["The response has local fields but no excitons, and keeps r²SCAN's own gap, which is about 4.1 eV on its k-mesh, though a mesh can miss the band edges.", "d is half of χ⁽²⁾, in Voigt's notation with x along a and z along c. Symmetry, and Kleinman's at low frequency, gives the entries that aren't listed, and all change sign in the inverted crystal.", "A powder's d is Kurtz and Perry's root mean square over orientations, which ignores phase matching. The largest d is a size, without its sign.", "Miller's ratio is the powder's d over the cube of the mean linear susceptibility.", "The remaining notes are on the crystal's structure and ground state.", "The gap in r²SCAN is typically 20 to 30% too narrow, by our tests."], "values": {"powder_d_pm_per_V": 0.73, "largest_d_with_pump_and_harmonic_polarised_alike_pm_per_V": 1.04, "light_polarised_for_that_d": "at θ = 62° from z and φ = 30° from x", "d_pm_per_V": {"d31": -0.71, "d22": 0.43, "d33": 0.32}, "refractive_indices_for_light_polarised": {"across c": 1.935, "along c": 1.949}, "miller_ratio_pm_per_V": 0.035}, "measured": ["Measured on MgS (halite structure, Fm-3m): refractive index 2.27 (at 589 nm).", "Measured on MgS (Fm-3m): refractive index 2.268 (at 589 nm, 298 K).", "Measured on MgS (Fm-3m): refractive index 2.271 (at 589 nm, 298 K)."], "structure": {"cell": {"a": 4.019, "c": 29.198}, "sites": [["Mg", "3a", 0, 0, 0], ["Mg", "3a", 0, 0, 0.2217], ["Mg", "3a", 0, 0, 0.4442], ["S", "3a", 0, 0, 0.084], ["S", "3a", 0, 0, 0.306], ["S", "3a", 0, 0, 0.5282]], "relaxed_in": "r²SCAN", "starting_structure": "a calculated one from the Alexandria database"}, "ground_state": {"method": "r²SCAN", "program": "dft", "energy_above_hull_meV_per_atom": 26, "magnetic_order": "none"}, "notes_on_the_results": {"notes": ["The structure was relaxed with older ones.", "The remaining notes are on the crystal's structure and ground state.", "The crystal lies 26 meV per atom above another structure of this formula, a measured one (COD 9008672) in space group Fm-3m."]}, "run_times": {"this_property": ["r²SCAN DFPT Raman tensors and χ⁽²⁾ with their ground state (6 atoms, 4×4×4 k-mesh, further k-points of its own for the field's response): 28 s on 16 vCPUs (Intel Xeon)."]}}